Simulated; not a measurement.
{"formula": "Cs2NbF6", "space_group": "C2/m", "property": "electronic permittivity and Born charges", "method": {"name": "HSE06 perturbation theory, with the ions held, on the structure from r²SCAN, in its magnetic order", "program": "dft", "known_error": "In our tests of HSE06 on 15 magnetic insulators, beside four in which it gave no value or didn't finish, the electronic permittivity was typically 6% from the measured one, and no crystal's mean error was much over 10%, except in two compounds of Eu, whose values were 20 and 51% too high, but no tested crystal had a moment on a 4d or 5d metal."}, "notes": ["The indices and the reflectance, at normal incidence, hold well below the gap and above the vibrations, and the polarisability is by Clausius and Mossotti's relation. A single permittivity is a mean over directions, and the single index and the reflectance follow from the mean electronic permittivity. The principal indices are listed lowest first, and the birefringence is their spread.", "Tensors have x along a and y in the plane of a and b, and a Born tensor is that of the atom at its site's listed position, with a row for each direction of the field. An element's sites are numbered in the structure's order.", "The structure's stability wasn't tested in HSE06.", "The remaining notes are on the crystal's structure and ground state.", "r²SCAN can choose the wrong magnetic order, or give one to a crystal that really has none."], "caution": "Some of these results are doubtful; see the notes after them.", "values": {"electronic_permittivity": 2.27, "refractive_index": 1.51, "principal_refractive_indices": [1.488, 1.514, 1.514], "birefringence": 0.026, "reflectance_below_the_gap": 0.041, "electronic_polarisability_Å3_per_formula_unit": 12.3, "electronic_permittivity_tensor": [[2.29, 0, 0], [0, 2.29, 0], [0, 0, 2.22]], "born_charges_e": [{"site": "Cs", "mean": 1.38, "tensor": [[1.43, 0, -0.02], [0, 1.38, 0], [-0.02, 0, 1.33]]}, {"site": "Nb", "mean": 4.25, "tensor": [[4.25, 0, -0.32], [0, 4.42, 0], [-0.3, 0, 4.07]]}, {"site": "F1", "mean": -1.16, "tensor": [[-1.5, 0, 0.64], [0, -0.82, 0], [0.61, 0, -1.15]]}, {"site": "F2", "mean": -1.17, "tensor": [[-1.02, -0.35, -0.23], [-0.31, -1.39, -0.47], [-0.22, -0.49, -1.11]]}]}, "structure": {"cell": {"a": 10.759, "b": 6.441, "c": 4.997, "beta": 90.63}, "sites": [["Cs", "4i", 0.3353, 0, 0.2988], ["Nb", "2a", 0, 0, 0], ["F", "4i", 0.1422, 0, 0.7625], ["F", "8j", 0.0778, 0.2312, 0.214]], "relaxed_in": "r²SCAN", "starting_structure": "a calculated one from the Materials Project"}, "ground_state": {"method": "r²SCAN", "program": "dft", "energy_above_hull_meV_per_atom": 0, "magnetic_order": "ferromagnetic", "kind_of_order_is_decided_in_this_method": false}, "notes_on_the_results": {"notes": ["Where the gap without exact exchange is narrow or closed, as it is here, HSE06's electronic permittivity can be far off.", "The remaining notes are on the crystal's structure and ground state.", "The crystal's relaxation began in space group P-3m1 with 9 atoms in the primitive cell, and didn't keep that symmetry.", "The magnetic order is undecided, since the lowest states are too close to rank with confidence.", "Without a U, the gap in r²SCAN of a compound with moments on an open d shell can be several times too narrow."]}, "run_times": {"this_property": ["HSE06 single point (9 atoms, 48 k-points, spin-polarised): 81 s on 16 vCPUs (AMD EPYC).", "HSE06 DFPT permittivity and Born charges with their ground state (9 atoms, 48 k-points, spin-polarised): 16 min on 16 vCPUs (Intel Xeon).", "Together these used 4.7 vCPU-hours."]}}